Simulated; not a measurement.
{"formula": "Sr3AlSb3", "space_group": "Cmce", "property": "point defect", "of": {"defect": "interstitial H"}, "method": {"name": "HSE06 supercell at one k-point, with the atoms held where r²SCAN+rVV10 left them after a search in PBEsol, and corrected for its size", "program": "VASP 6.6.1, with our DFT code for the band gap and the permittivities, and pydefect 0.10.1 for the correction", "known_error": "Hydrogen's levels were 0.09 eV from measured ones on average in eight semiconductors."}, "notes": ["Only a few of its possible places were calculated, so a lower one may have been missed. Only the nearest neighbours are listed, so longer bonds may be left out.", "The remaining notes are on the crystal's structure and ground state.", "Without spin–orbit coupling, a narrow gap in r²SCAN+rVV10 of a compound of Sb, Te, Hg or Tl can be too wide as well as too narrow.", "With spin–orbit coupling a gap in r²SCAN+rVV10 is usually too narrow, so it needn't be nearer the real one than the gap without."], "caution": "The crystal's structure or ground state is in some doubt; see the notes after the results.", "structure": {"cell": {"a": 20.421, "b": 6.906, "c": 13.524}, "sites": [["Sr", "8f", 0, 0.1888, 0.1466], ["Sr", "16g", 0.1758, 0.1968, 0.8703], ["Al", "8d", 0.4138, 0, 0], ["Sb", "8f", 0, 0.2125, 0.3929], ["Sb", "16g", 0.1605, 0.2115, 0.6223]], "relaxed_in": "r²SCAN+rVV10", "starting_structure": "a calculated one from the Materials Project"}, "values": {"host_band_gap_eV": 1.02, "stable_charges": [1, -1], "transition_levels": [{"charges": "+1/-1", "above_valence_band_eV": 0.74, "below_conduction_band_eV": 0.28}]}, "ground_state": {"method": "r²SCAN+rVV10", "program": "our DFT code", "energy_above_hull_meV_per_atom": 0, "magnetic_order": "none"}, "notes_on_the_results": {"notes": ["Charges from +1 to −1 were calculated, in a supercell of 56 atoms whose images lie 10.8 Å apart. There, at one k-point, VASP relaxed twelve defect structures with PBEsol, and then, with r²SCAN+rVV10, the best at each charge that the defect held. A relaxation stops, often at its first step in the second functional, once it is predicted to gain under 4 meV more in the first or 8 meV in the second, and that gain is counted. One that runs out of steps may have up to 50 meV left. The size correction (after Kumagai and Oba) uses a static permittivity of 15.0 to 16.7 by axis.", "VASP then ran HSE06 on four of the defect's structures and on the perfect cell, with the atoms held. Those are the states that were stable in r²SCAN or might become so, and the hybrid hasn't tested any other charge. The valence-band top is the perfect cell's highest level, moved by r²SCAN's step from its k-point to the true top, and the gap of 1.0 eV is HSE06's by our DFT code. These values leave out spin–orbit coupling, which narrows the ground state's gap by 0.18 eV.", "As the Fermi level rises through the gap, the defect's charge goes from +1 to −1. (+1/−1) lies 0.74 eV above the valence-band top and 0.28 eV below the conduction-band bottom. It takes more than one electron at once (negative U), and there the charge 0 lies 0.26 eV higher by a hydrogen-like estimate.", "Counting from the valence-band top, the study from r²SCAN+rVV10's energies, in the same gap, has (+1/−1) at 0.66 eV.", "At a charge of +1, it has 1 Sb at 1.78 Å. At a charge of −1, it has 4 Sr at 2.59 to 2.65 Å and 1 Sb at 3.16 Å.", "The remaining notes are on the crystal's structure and ground state.", "The ground state's band edges weren't searched for again with spin–orbit coupling, so its gap with that may be too wide."]}, "run_times": {"this_property": ["Our DFT code, r²SCAN single point (28 atoms, 12 k-points): 20 s on 4 vCPUs (Intel Xeon).", "Our DFT code, r²SCAN single point (28 atoms, 48 k-points): 72 s on 16 vCPUs (Intel Xeon).", "Our DFT code, r²SCAN single point with band energies, 3 runs (28 atoms): from 20 s (45 k-points, bands at 4 k-points) to 64 s (45 k-points, bands at 49 k-points) on 16 vCPUs (Intel Xeon), summing to 1.9 min.", "Our DFT code, HSE06 single point (28 atoms, 6 k-points): 78 s on 32 vCPUs (Intel Xeon).", "Our DFT code, r²SCAN DFPT Γ-point phonons, permittivity and Born charges with their ground state (28 atoms, 45 k-points, 128-point k-mesh for the field's response in a reduced basis): 33 min on 32 vCPUs (Intel Xeon).", "pydefect, finite-size charge corrections, 20 runs: 2 to 4 s each on 4 vCPUs (AMD EPYC), summing to 51 s.", "Its runs, timed or not, include those on the perfect crystal, and the semilocal search for the defect's structures."]}}